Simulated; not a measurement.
{"formula": "KGe", "space_group": "I4_1/acd", "property": "band gap", "method": {"name": "HSE06, without phonons or spin–orbit coupling, but for the values that name the coupling", "program": "dft", "known_error": "In our tests on 150 semiconductors to which it gave 1 to 4 eV, HSE06 missed the measured gap by 0.3 eV on average, and was up to about 1 eV too narrow in ionic ones."}, "notes": ["Coordinates of k are in the reciprocal axes of the conventional cell.", "The remaining notes are on the crystal's structure and ground state.", "A real form can lie above another if it is made at high pressure or temperature. DFT can also misrank two forms, as r²SCAN puts rutile above anatase, and hcp Co above bcc."], "caution": "The crystal's structure or ground state is in some doubt; see the notes after the results.", "values": {"band_gap_eV": 1.48, "gap_type": "indirect", "valence_top_at": "Γ", "conduction_bottom_at": "zone-boundary point k = (0.5, 0.5, 0)", "least_direct_gap_eV": 1.74, "least_direct_gap_at": "zone-boundary point k = (0.5, 0.5, 0)", "band_gap_with_spin_orbit_eV": 1.48}, "structure": {"origin_choice": 2, "cell": {"a": 10.717, "c": 17.425}, "sites": [["K", "16e", 0.1404, 0, 0.25], ["K", "16f", 0.1222, 0.3722, 0.125], ["Ge", "32g", 0.0627, 0.1474, 0.4268]], "relaxed_in": "r²SCAN", "starting_structure": "a calculated one from the Materials Project"}, "ground_state": {"method": "r²SCAN", "program": "dft", "energy_above_hull_meV_per_atom": 10, "band_gap_eV": 1.31, "magnetic_order": "none"}, "notes_on_the_results": {"notes": ["Spin–orbit coupling doesn't change the gap in r²SCAN on this structure, and so is taken not to change HSE06's.", "The remaining notes are on the crystal's structure and ground state.", "The crystal lies 10 meV per atom above another structure of this formula, a measured one (COD 8102917) in space group P-43n."]}, "run_times": {"this_property": ["HSE06 single point with band energies (32 atoms, 2×2×2 k-mesh, bands at 2 k-points): 24 s on 32 vCPUs (Intel Xeon).", "r²SCAN+SOC single point with band energies (32 atoms, 16 k-points, with a search for the band edges over many further k-points): 34 s on 16 vCPUs (AMD EPYC).", "Together these used 22 vCPU-minutes.", "Of these, the runs added for a study of the band edges with spin–orbit coupling (methods run: r²SCAN+SOC) used 9.1 vCPU-minutes.", "A calculation may also rest on runs that weren't added for it."]}}